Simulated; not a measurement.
{"formula": "Tl4CdV5O15Cl", "space_group": "P4", "property": "Bader charges", "method": {"name": "r²SCAN, with Bader's analysis of the density", "program": "our DFT code", "known_error": "In our tests on over 100 crystals, our DFT code's and VASP's mean charges of an element differed by 0.01 e in the median, and by about 0.3 e at most, in perchlorates, where our DFT code's match a calculation with all the electrons."}, "notes": ["Sites are numbered by element in the order of the structure's list, and are given only where an element's atoms differ by 0.05 e or more.", "A Bader charge is not an oxidation state: in a salt it's usually smaller, and in an alloy it also counts how the atoms share the space.", "Our own script averages the atoms' charges, and gives any maximum of the density on a bond between two like atoms of a non-metal or metalloid to those atoms.", "The values leave out spin–orbit coupling.", "The remaining notes are on the crystal's structure and ground state.", "In our tests on thirteen oxides of pentavalent V, the gap in r²SCAN was from 13% narrower than the measured one to 30% wider, and more often wider."], "values": {"mean_charges_e": {"Tl": 0.85, "Cd": 1.38, "V": 2.26, "O": -1.03, "Cl": -0.69}, "charges_of_unlike_sites_e": {"V1": 2.33, "V2": 2.25, "O1": -0.76, "O2": -1.14, "O3": -1.05, "O4": -0.96, "O5": -1.08}, "mean_basin_volumes_Å3": {"Tl": 30.2, "Cd": 15.0, "V": 7.7, "O": 17.0, "Cl": 28.2}}, "structure": {"cell": {"a": 9.127, "c": 5.489}, "sites": [["Tl", "4d", 0.163, 0.3167, 0], ["Cd", "1a", 0, 0, 0.5828], ["V", "1b", 0.5, 0.5, 0.541], ["V", "4d", 0.1431, 0.6199, 0.5216], ["O", "1b", 0.5, 0.5, 0.2533], ["O", "2c", 0, 0.5, 0.6265], ["O", "4d", 0.1168, 0.7874, 0.6409], ["O", "4d", 0.1425, 0.6278, 0.224], ["O", "4d", 0.3092, 0.5516, 0.6317], ["Cl", "1a", 0, 0, 0.1105]], "relaxed_in": "r²SCAN", "starting_structure": "a measured one from the Crystallography Open Database"}, "ground_state": {"method": "r²SCAN", "program": "our DFT code", "energy_above_hull_meV_per_atom": 0, "magnetic_order": "none"}, "run_times": {"this_property": ["Our DFT code, r²SCAN single point with Bader charges (26 atoms, 80 k-points): 21 s on 16 vCPUs (AMD EPYC)."]}}